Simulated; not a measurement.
{"formula": "Al2Ge2O7", "space_group": "C2/c", "property": "point defect", "of": {"defect": "Mg on Al's site"}, "method": {"name": "HSE06 supercell at one k-point, with the atoms held where r²SCAN left them after a search in PBEsol, and corrected for its size", "program": "VASP 6.6.1, with our DFT code for the band gap and the permittivities, and pydefect 0.10.1 for the correction", "known_error": "Only two deep acceptors' levels were checked, which were 0.06 and 0.13 eV deeper than measured."}, "notes": ["Charges from +3 to −1 were calculated, in a supercell of 88 atoms whose images lie 9.8 Å apart. There, at one mean-value k-point, away from Γ, VASP relaxed 19 defect structures with PBEsol, and then, with r²SCAN, the best at each charge that the defect held. A relaxation stops, often at its first step in the second functional, once it is predicted to gain under 4 meV more in the first or 8 meV in the second, and that gain is counted. One that runs out of steps may have up to 50 meV left. The size correction (after Kumagai and Oba) uses a static permittivity of 6.1 to 9.1 by axis.", "This Mg has no valence electron left to give once the defect's charge is −1, so at +3 the further holes are on the host's atoms, some of which may have formed a new bond. Only the nearest neighbours are listed, so longer bonds may be left out.", "The remaining notes are on the crystal's structure and ground state.", "The gap in r²SCAN is typically 20 to 30% too narrow, by our tests."], "caution": "Some of these results are doubtful; see the notes after them.", "structure": {"cell": {"a": 7.159, "b": 7.742, "c": 9.716, "beta": 110.5}, "sites": [["Al", "8f", 0.1706, 0.0769, 0.4788], ["Ge", "8f", 0.2406, 0.2518, 0.7945], ["O", "4e", 0, 0.6657, 0.25], ["O", "8f", 0.1008, 0.0831, 0.1026], ["O", "8f", 0.2111, 0.2723, 0.3714], ["O", "8f", 0.2135, 0.4314, 0.1016]], "relaxed_in": "r²SCAN", "starting_structure": "a measured one from the Crystallography Open Database"}, "values": {"host_band_gap_eV": 5.62, "stable_charges": null, "transition_levels": [{"charges": "+3/+2", "above_valence_band_eV": 0.82, "below_conduction_band_eV": 4.8}, {"charges": "+2/0", "above_valence_band_eV": null, "below_conduction_band_eV": null}, {"charges": "0/-1", "above_valence_band_eV": 1.28, "below_conduction_band_eV": 4.34}]}, "ground_state": {"method": "r²SCAN", "program": "our DFT code", "energy_above_hull_meV_per_atom": 28, "magnetic_order": "none"}, "notes_on_the_results": {"notes": ["VASP then ran HSE06 on five of the defect's structures and on the perfect cell, with the atoms held. Those are the states that were stable in r²SCAN or might become so, and the hybrid hasn't tested any other charge. The valence-band top is the perfect cell's highest level, moved by r²SCAN's step from its k-point to the true top, and the gap of 5.6 eV is HSE06's by our DFT code.", "The study in r²SCAN has these doubts. The closed shell at a charge of +1 came out unstable beside a stable open one, from whose structure it wasn't started. So a lower form or spin of it may have been missed, and its energy and levels aren't settled. The hybrid ran only on its structures, so a level beside a charge of +1 isn't settled here either.", "As the Fermi level rises through the gap, the defect's charge seems to go from +3 to +2, then 0, then −1. (+3/+2) lies 0.82 eV above the valence-band top and 4.80 eV below the conduction-band bottom. (+2/0) isn't settled, and came out 0.82 eV above the valence-band top and 4.80 eV below the conduction-band bottom. It takes more than one electron at once (negative U), and there the charge +1 lies 0.36 eV higher. (0/−1) lies 1.28 eV above the valence-band top and 4.34 eV below the conduction-band bottom.", "Counting from the valence-band top, the study from r²SCAN's energies, in the same gap, has (+3/+2) at 0.66 eV; (+2/0) at 0.71 eV; (0/−1) at 1.36 eV. Not all of that study's levels are settled.", "At a charge of −1, it has 5 O at 1.87 to 2.02 Å, where Al had 5 O at 1.74 to 1.92 Å. At a charge of 0, with one unpaired electron and 83% of the atoms' spin on one O, it has 5 O at 1.92 to 1.99 Å, where Al had 5 O at 1.74 to 1.92 Å. At a charge of +2, with one unpaired electron and 66% of the atoms' spin on one O, it has 5 O at 1.90 to 2.27 Å, where Al had 5 O at 1.74 to 1.92 Å (of which 2 O are now 2.92 to 3.17 Å away), and lies 1.3 Å off the site, and one O atom has moved 2.1 Å off its site. At a charge of +3, it has 5 O at 1.91 to 2.28 Å, where Al had 5 O at 1.74 to 1.92 Å (of which 2 O are now 3.10 to 3.21 Å away), and lies 1.3 Å off the site, and one O atom has moved 2.2 Å off its site.", "At a charge of +3, HSE06 leaves a force of 1.3 eV/Å, net of any in the perfect cell, on an atom, so that state might gain up to some tenths of an eV by relaxing.", "In the study in r²SCAN, the last hole at a charge of +3 is bound hardly more deeply, if at all, than one that traps itself in the perfect crystal, which gains 1.00 eV with its self-interaction avoided. So it may belong or pass to the host, and that charge may not be stable. HSE06 often makes so wide a gap too narrow, by a few tenths of an eV or, in the widest, by over 2 eV, so levels may lie further from one edge or both than is given, and one just inside the true gap may be missed."]}, "run_times": {"this_property": ["Our DFT code, r²SCAN single point (22 atoms, 45 k-points): 7 s on 4 vCPUs (AMD EPYC 9R45).", "Our DFT code, HSE06 single point with band energies (22 atoms, 30 k-points, bands at 1 k-point): 48 s on 16 vCPUs (AMD EPYC).", "Our DFT code, r²SCAN single point with band energies (22 atoms, 75 k-points, bands at 4 k-points): 14 s on 4 vCPUs (AMD EPYC).", "Our DFT code, r²SCAN DFPT Γ-point phonons, permittivity and Born charges with their ground state (22 atoms, 45 k-points, further k-points of its own for the field's response): 35 s on 16 vCPUs (AMD EPYC).", "pydefect, finite-size charge corrections, 24 runs: 2 to 4 s each on 4 vCPUs, summing to 57 s.", "Its runs, timed or not, include those on the perfect crystal, and the semilocal search for the defect's structures."]}}